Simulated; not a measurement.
{"formula": "CaMgAgSn2", "space_group": "I-4m2", "property": "Bader charges", "method": {"name": "r²SCAN, with Bader's analysis of the density", "program": "our DFT code", "known_error": "In our tests on over 100 crystals, our DFT code's and VASP's mean charges of an element differed by 0.01 e in the median, and by about 0.3 e at most, in perchlorates, where our DFT code's match a calculation with all the electrons."}, "notes": ["A Bader charge is not an oxidation state: in a salt it's usually smaller, and in an alloy it also counts how the atoms share the space.", "Our own script averages the atoms' charges, and gives any maximum of the density on a bond between two like atoms of a non-metal or metalloid to those atoms.", "Electrons between the atoms, as in an electride, count as an atom's unless the density has a maximum there.", "The values leave out spin–orbit coupling."], "structure": {"cell": {"a": 4.522, "c": 12.377}, "sites": [["Ca", "2a", 0, 0, 0], ["Mg", "2c", 0, 0.5, 0.25], ["Ag", "2d", 0, 0.5, 0.75], ["Sn", "4e", 0, 0, 0.3879]], "relaxed_in": "r²SCAN", "starting_structure": "a calculated one from the Alexandria database"}, "values": {"mean_charges_e": {"Ca": 1.43, "Mg": 1.52, "Ag": -0.57, "Sn": -1.19}, "mean_basin_volumes_Å3": {"Ca": 16.3, "Mg": 7.3, "Ag": 26.7, "Sn": 38.1}}, "ground_state": {"method": "r²SCAN", "program": "our DFT code", "energy_above_hull_meV_per_atom": 25, "magnetic_order": "none"}, "run_times": {"this_property": ["Our DFT code, r²SCAN single point with Bader charges (5 atoms, 800 k-points): 14 s on 4 vCPUs (AMD EPYC)."]}}